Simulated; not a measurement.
{"formula": "Tl2GaPuBr6", "space_group": "P2_1/c", "property": "orbital make-up of the electronic states", "method": {"name": "r²SCAN+U (U = 1 eV on Pu), with Löwdin's projections of the states", "program": "dft", "known_error": "We haven't tested it with a U on an f shell, and without a U another choice of orbitals often changes a share by 10 to 60% of itself, and typically moves a centre by 0.1 eV, or by 0.3 for an early metal's d and 0.7 for a metal's p."}, "notes": ["The DFT code projects the states on free atoms' orbitals, made orthogonal by Löwdin's method, and our own script averages over energy, so counts and shares are approximate.", "A shell's centre is the mean energy of the middle 80% of its filled states, over all its element's atoms, and its marks are the means around their 10% and 90% points. Its count includes its share of the bonds, so a formally empty shell has one too.", "Energies are from the valence-band top, and states are counted down to −12 eV, or −17 for Tl 6s, Tl 6p, Ga 4s, Ga 4p, Pu 6d and Br 4p. A shell may have gaps between its marks, so its centre is a mean and needn't be a level. Weight in a distant band can pull a mark far out, and the centre too.", "The U lowers the filled states of the shell that it acts on and raises the empty ones, so these figures depend on its size.", "In reality the 5f states of Pu are much changed by spin–orbit coupling and by correlation, which are left out, so their figures are only a rough guide.", "The shares of the highest filled and the lowest empty state are means over any states that are degenerate with them. Those within 0.3 eV can differ, since a flatter band nearby can outweigh that state.", "The rest of the states lies in shells that aren't named, such as most elements' outer s, or in no orbital, as between the atoms. Most metals' empty p shells aren't projected on, so their neighbours' counts and shares take in part of that weight.", "The d shell of Pu is wide enough to take in part of the neighbours' states, so its weight in the filled states can be too high.", "These states are calculated without spin–orbit coupling, which would split Br 4p and Tl 6p.", "The remaining notes are on the crystal's structure and ground state.", "r²SCAN+U can choose the wrong magnetic order, or give one to a crystal that really has none."], "caution": "The crystal's structure or ground state is in some doubt; see the notes after the results.", "structure": {"cell": {"a": 7.566, "b": 8.428, "c": 13.095, "beta": 121.98}, "sites": [["Tl", "4e", 0.2012, 0.0942, 0.7416], ["Ga", "2a", 0, 0, 0], ["Pu", "2d", 0.5, 0, 0.5], ["Br", "4e", 0.134, 0.1744, 0.4491], ["Br", "4e", 0.2713, 0.7032, 0.4358], ["Br", "4e", 0.3888, 0.0414, 0.255]], "relaxed_in": "r²SCAN+U (U = 1 eV on Pu)", "starting_structure": "a calculated one from the Alexandria database"}, "values": {"filled_shells": {"Tl 6s": {"electrons_per_atom": 2.0, "centre_eV": -4.02, "lower_mark_eV": -5.1, "upper_mark_eV": -1.2}, "Tl 6p": {"electrons_per_atom": 0.7, "centre_eV": null, "lower_mark_eV": null, "upper_mark_eV": -1.8}, "Ga 4s": {"electrons_per_atom": 1.9, "centre_eV": -3.13, "lower_mark_eV": -5.0, "upper_mark_eV": -0.4}, "Ga 4p": {"electrons_per_atom": 0.9, "centre_eV": null, "lower_mark_eV": null, "upper_mark_eV": -1.9}, "Pu 6d": {"electrons_per_atom": 1.9, "centre_eV": null, "lower_mark_eV": null, "upper_mark_eV": -1.7}, "Pu 5f": {"electrons_per_atom": 5.3, "centre_eV": -0.83, "lower_mark_eV": -2.2, "upper_mark_eV": -0.3}, "Br 4p": {"electrons_per_atom": 5.3, "centre_eV": -2.25, "lower_mark_eV": -3.6, "upper_mark_eV": -1.2}}, "shares_within_0.3_eV_of_the_valence_band_top_percent": {"Pu 5f": 67, "Br 4p": 21, "Ga 4s": 9, "Tl 6s": 1, "Pu 6d": 1, "the rest": 1}, "shares_within_0.3_eV_of_the_conduction_band_bottom_percent": {"Pu 5f": 91, "Br 4p": 6, "Ga 4p": 1, "the rest": 1}, "shares_of_the_highest_filled_state_percent": {"Br 4p": 48, "Pu 5f": 26, "Ga 4s": 22, "Tl 6s": 1, "Tl 6p": 1, "the rest": 1}, "shares_of_the_lowest_empty_state_percent": {"Pu 5f": 93, "Br 4p": 4, "Ga 4p": 2, "the rest": 1}, "other_spins_edge_below_the_valence_band_top_eV": 0.36, "other_spins_edge_above_the_conduction_band_bottom_eV": 1.51, "top_and_bottom_have_opposite_spins": false}, "ground_state": {"method": "r²SCAN+U", "program": "dft", "energy_above_hull_meV_per_atom": 59, "magnetic_order": "ferromagnetic", "kind_of_order_is_decided_in_this_method": false}, "notes_on_the_results": {"notes": ["Part of Tl 6p lies far down, among the s bands, which pull its lower mark down to −14.4 eV, and can pull its centre too, which comes out at −4.18 eV, so neither is given as a value.", "Part of Ga 4p lies far down, among the s bands, which pull its lower mark down to −14.4 eV, and can pull its centre too, which comes out at −4.42 eV, so neither is given as a value.", "Part of Pu 6d lies far down, among the s bands, which pull its lower mark down to −14.5 eV, and can pull its centre too, which comes out at −4.89 eV, so neither is given as a value.", "The remaining notes are on the crystal's structure and ground state.", "The ground state's moments on plutonium are the spins alone, without the orbital moments that spin–orbit coupling brings. The real moments on plutonium, and their order, may be quite different, or they may vanish.", "The magnetic order is undecided, since the lowest states are too close to rank with confidence. The spins lie 7.6 Å or more apart and hardly couple, so they would be paramagnetic at all but the lowest temperatures.", "The electrons with a U may settle in several states, and this is the lowest that a search found in this cell."]}, "run_times": {"this_property": ["r²SCAN+U single point with density of states (20 atoms, 36 k-points, 280-point k-mesh for the density of states, spin-polarised): 2.9 min on 16 vCPUs (Intel Xeon)."]}}